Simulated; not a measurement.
{"step": "CHCHCH* → C2H2* + CH*", "face": "RhAl(110)", "about": "Part of a network of reactions for the thermal atomic layer deposition of RhAl on itself. The slab was cut from the crystal at rev-vdW-DF2's lattice (a = 2.990 Å), and is 6.4 Å thick, with its lowest 50% of atoms held and Al and Rh outermost. In rev-vdW-DF2 it had the lowest surface energy of 8 endings of 5 low-index faces that aren't polar, each in its smallest cell, at chemical potentials midway between those of the film's equilibria with its two neighbouring solids. In rev-vdW-DF2's tests of this slab with Cl, CO and an adatom, a finer k-mesh than the energies' moved an energy of adsorption by up to 0.04 eV (2.3%), a wider cell (where the site was the same) by 0.009 eV (0.5%), and more held layers by 0.06 eV (3.7%), where the percentages are of those energies' mean size.", "method": "Plane-wave PAW DFT in our DFT code. rev-vdW-DF2 made the structures and vibrations, from starts that learned potentials proposed, and r²SCAN+rVV10, optB88-vdW and RPBE are single points on those structures. optB88-vdW is close kin to rev-vdW-DF2, so their agreement shows little, and RPBE has no dispersion, so it binds large fragments too weakly. A star marks what is adsorbed. Each fragment is alone in its cell on a clean face, where a film that grows is crowded and rough. Energies are electronic, with no zero-point energy unless they say so. The slab is Al32Rh32, with its lowest 32 atoms held, in a cell of 1.01 nm² by 22.5 Å, with a dipole correction. Its k-mesh is 2×2 shifted for structures and 3×3 for energies, which are extrapolated from a Gaussian smearing of 0.2 eV. Each energy had a search for lower electronic states. rev-vdW-DF2's also tested for a magnet, and the other methods have spin only where it found one. Wavenumbers are with the slab held still, so by the reduced mass the stretch of a bond to one of its atoms is too low, by up to about half where that atom is much the lighter. Reactants and products are each at their lowest found, and apart, from runs that aren't among those timed here. Atoms count as bonded within 1.22 times the sum of their covalent radii plus 0.1 Å, and hollows of different stacking aren't told apart.", "search": "The learned potential PET-MAD began 18 scans and 40 guesses with the bonds half made, and refined the lowest, which it also tried at 24 other places. Another learned potential climbed from 32 copies of the lowest tops. DFT tried 4 of the lowest paths, and a lower one may exist. Moves between sites and conformers are taken to be faster than the step. One calculator jumped between all these structures, which is the likely cause of any warning on its trajectory's energy.", "known_errors": ["Against 15 barriers of small molecules on Ru, Rh, Ir and NiAl, derived from measurements (three are those of functionals that match molecular beams, one of them RPBE), the mean absolute error was 0.41 eV (46% of the mean size) in rev-vdW-DF2, 0.50 (55%) in r²SCAN+rVV10, 0.35 (39%) in optB88-vdW and 0.16 (18%) in RPBE. On average rev-vdW-DF2 put the 7 from the gas 0.56 eV (77%) too low, the 5 splittings on the surface 0.29 eV (31%) too low and the 3 recombinations 0.28 eV (22%) too high. In rev-vdW-DF2, 29 differences between them of over 0.2 eV (0.87 on average) were 58% off, and 86% had the right sign. So rev-vdW-DF2 missed our pass mark (0.2 eV and 25%, with differences under 50% off and 85% right in sign). RPBE met it. Trends between faces are barely tested. No measured case had a halogen, a precursor or a large ligand, or was on Mo or a silicide.", "A random 162 steps were searched again on PET-MAD alone, about three times as hard and from another seed. In rev-vdW-DF2 its top was over 0.1 eV lower (about 14% of a typical barrier) in 24, and that much higher in 11. Only 10 of the lower ones were converged saddles that lead to the products, and those were at most 0.5 eV lower.", "As a test of the program alone, VASP made r²SCAN+rVV10 single points on the same structures for 1099 steps of smaller fragments without spin. Its barriers differed from our DFT code's by a mean 0.004 eV (0.6% of their mean size), and by at most 0.03."], "outcome": "The top is a saddle that was converged on DFT's forces, with a negative curvature along its mode. DFT relaxations from its two sides gave the structures before and after it. Those could stop at 0.05 eV/Å, so either may be a shelf and no true minimum.", "top_above_the_reactants_eV": {"rev-vdW-DF2": 1.21, "r²SCAN+rVV10": 1.29, "optB88-vdW": 1.18, "RPBE": 1.29, "range": "0.11 eV, 9% of their mean size (0.11 eV without RPBE)"}, "reaction_energy_eV": {"rev-vdW-DF2": 0.15, "r²SCAN+rVV10": 0.02, "optB88-vdW": 0.13, "RPBE": 0.21, "range": "0.19 eV, 149% of their mean size (0.13 eV without RPBE)", "signs": "too near zero to tell"}, "rates": {"about": "By transition-state theory, at kT/h over the highest in free energy of the top and the two sides, with no tunnelling, diffusion or count of equivalent paths. Where two fragments meet, a constant is per site, and is to be multiplied by both coverages. The adsorbate's atoms vibrate harmonically on a rigid slab, with imaginary modes and those under 50 cm⁻¹ raised to that, which understates the entropy of what is loosely bound.", "°C": [200, 300, 400], "forward": {"rev-vdW-DF2_zero_point_change_to_the_top_eV": -0.1, "rev-vdW-DF2_prefactor_over_the_top_at_300_°C_per_s": "8.5e+12", "log10_rate_constant_per_s": {"rev-vdW-DF2": [1.1, 3.2, 4.7], "r²SCAN+rVV10": [0.2, 2.5, 4.1], "optB88-vdW": [1.4, 3.5, 4.9], "RPBE": [0.2, 2.5, 4.1], "range": [1.2, 1.0, 0.8], "range_without_RPBE": [1.2, 1.0, 0.8]}}, "backward": {"rev-vdW-DF2_zero_point_change_to_the_top_eV": -0.01, "rev-vdW-DF2_prefactor_over_the_top_at_300_°C_per_s": "5.7e+12", "log10_rate_constant_per_s": {"rev-vdW-DF2": [1.6, 3.6, 4.9], "r²SCAN+rVV10": [-0.6, 1.7, 3.4], "optB88-vdW": [1.7, 3.7, 5.0], "RPBE": [1.4, 3.4, 4.8], "range": [2.3, 2.0, 1.6], "range_without_RPBE": [2.3, 2.0, 1.6]}}}, "in_rev-vdW-DF2": {"apart": {"CHCHCH*": "C to 1 Al and 1 Rh; C to 1 Rh; C to 1 Al and 2 Rh", "CH*": "C to 2 Al and 2 Rh", "C2H2*": "C to 2 Al and 1 Rh (×2)"}, "along_the_path": {"before": {"eV_against_the_top_on_the_structures_mesh": -1.19, "parting_C1–C3_Å": 1.4, "bonded": "C to 1 Al and 1 Rh (×2); C to 1 Al"}, "top": {"eV_against_the_top_on_the_structures_mesh": 0.0, "parting_C1–C3_Å": 2.36, "bonded": "C to 1 Al and 2 Rh; C to 1 Al and 1 Rh (×2)"}, "after": {"eV_against_the_top_on_the_structures_mesh": -0.04, "parting_C1–C3_Å": 2.91, "bonded": "C to 1 Al and 2 Rh; C to 1 Al and 1 Rh (×2)"}}, "at_the_top": {"bonds_to_the_slab_Å": {"C1–Rh(s)": [2.0, 2.15], "C1–Al(s)": [2.03], "C3–Al(s)": [2.07], "C3–Rh(s)": [2.28], "C5–Al(s)": [2.0], "C5–Rh(s)": [2.25]}, "own_bonds_Å": {"C1–H2": 1.1, "C3–H4": 1.1, "C3–C5": 1.38, "C5–H6": 1.1}, "bader_charge_e": -1.74, "bader_charges_e": {"C1": -0.71, "H2": 0.08, "C3": -0.54, "H4": 0.06, "C5": -0.67, "H6": 0.04}, "work_function_eV": {"clean": 5.05, "with_it": 4.66}, "d_band_centre_of_the_bonded_atoms_when_clean_eV": -1.61, "largest_move_of_a_slab_atom_Å": 0.2, "wavenumbers_cm-1": "88 210 302 340 403 427 516 547 685 710 792 890 948 1126 1269 3011 3033 3036", "structure_Å": "C1 0.00 0.00 1.20; H2 -0.12 0.04 2.28; C3 1.48 -1.79 1.62; H4 2.11 -1.46 2.46; C5 0.74 -2.95 1.60; H6 0.81 -3.67 2.42; Al(s) 1.43 -0.63 -0.10; Rh(s) 0.30 1.70 -0.08; Rh(s) -1.38 -0.52 -0.16; Rh(s) 2.24 -3.12 -0.07; Al(s) -0.60 -3.01 0.11"}}, "doubts": ["Some of these results are doubtful; see the notes after them."], "notes_on_the_results": {"doubts": ["On a rigid slab the saddle has no imaginary mode, so its lowest one is left out of the rates."]}, "run_times": ["a search for a fragment's poses with the learned potential PET-MAD (70 atoms): 337 s on 16 vCPUs (Intel Xeon).", "a search for a step's saddles with the learned potential PET-MAD (70 atoms): 310 s on 16 vCPUs (Intel Xeon).", "rev-vdW-DF2 search for a saddle and its ends in our DFT code, with the learned potential PET-MAD choosing the steps, 2 runs (70 atoms): 452 to 531 s each on 16 vCPUs (Intel Xeon).", "rev-vdW-DF2 relaxation of a slab in our DFT code (64 atoms): 21 s on 16 vCPUs (AMD EPYC).", "rev-vdW-DF2 single point on a slab in our DFT code, with a search for lower electronic states, 3 runs (64 to 70 atoms): 12 to 316 s each on 16 vCPUs (AMD EPYC, Intel Xeon).", "r²SCAN+rVV10 single point on a slab in our DFT code, with a search for lower electronic states, 2 runs (64 to 70 atoms): 55 to 259 s each on 16 vCPUs (AMD EPYC, Intel Xeon).", "optB88-vdW single point on a slab in our DFT code, with a search for lower electronic states, 2 runs (64 to 70 atoms): 19 to 59 s each on 16 vCPUs (AMD EPYC, Intel Xeon).", "RPBE single point on a slab in our DFT code, with a search for lower electronic states, 2 runs (64 to 70 atoms): 16 to 58 s each on 16 vCPUs (AMD EPYC, Intel Xeon).", "searches for saddles and their ends with a learned potential, and not DFT (70 atoms): 13 s on one shared H100.", "rev-vdW-DF2 force constants of an adsorbate by finite differences in our DFT code (70 atoms): 279 s on 16 vCPUs (AMD EPYC)."]}